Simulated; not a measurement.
{"formula": "Sc3ZrC2Se2", "space_group": "P3m1", "property": "optical response and colour of a metal", "method": {"name": "r²SCAN", "program": "dft", "known_error": "In our tests on 21 metals, its reflectance near 633 nm missed the measured one by 4 percentage points in the median, but by 19 to 28 in copper, TiN and AuAl₂, and in an earlier test by 38 in VN."}, "notes": ["The spectrum is that of independent particles, without local fields or spin–orbit coupling. The free electrons' damping isn't calculated, but taken as 0.1 eV. The transitions between bands are smeared by 0.1 eV, and their lifetimes, which would smooth peaks and dips, are left out.", "A reflectance is a flat surface's at normal incidence, and the colour is that of its mirror reflection in daylight. They and ε are means over polarisations. The film is free-standing and has that mean ε, and the sunlight is AM1.5G. The sphere is far smaller than the wavelength, and a value for a range is a mean over photon energy.", "The lowest plasmon is taken as the first energy at which ε₁ rises through zero with an ε₂ under 2, or under 5 if that zero is sharp. The strongest peak of energy loss can lie far higher."], "structure": {"cell": {"a": 3.499, "c": 12.365}, "sites": [["Sc", "1a", 0, 0, 0], ["Sc", "1a", 0, 0, 0.2994], ["Sc", "1b", "1/3", "2/3", 0.4934], ["Zr", "1b", "1/3", "2/3", 0.8024], ["C", "1c", "2/3", "1/3", 0.3989], ["C", "1c", "2/3", "1/3", 0.8971], ["Se", "1a", 0, 0, 0.6489], ["Se", "1b", "1/3", "2/3", 0.1489]], "relaxed_in": "r²SCAN", "starting_structure": "a calculated one from the Open Quantum Materials Database"}, "values": {"unscreened_plasma_energy_of_free_electrons_eV": 2.82, "least_unscreened_plasma_energy_over_polarisations_eV": 0.64, "polarisation_of_plasmon_and_onset": "across c", "lowest_plasmon_eV": 0.97, "interband_onset_eV": 0.42, "width_of_clear_window_above_plasmon_eV": 0.3, "reflectance_percent": {"450 nm": 38, "550 nm": 40, "633 nm": 42, "650 nm": 41}, "permittivity_at_633_nm": {"ε1": 16, "ε2": 11}, "interband_ε2": {"0.5 eV": 3.9, "0.75 eV": 3.8, "1 eV": 0.01, "1.25 eV": 0.57, "1.5 eV": 5.6, "2 eV": 12, "3 eV": 9.7, "5 eV": 9.9}, "colour_CIELAB": {"L*": 70, "a*": 1, "b*": 3, "C*": 4}, "sunlight_absorbed_by_an_opaque_piece_percent": 62, "daylight_through_a_10_nm_film_percent": 33, "width_of_hyperbolic_range_eV": 0.63, "absorption_of_a_small_sphere_in_water_um2_per_um3": {"400 to 700 nm": 12, "700 to 1350 nm": 3.1}, "mean_interband_ε2_from_800_to_2500_nm": 3.0}, "ground_state": {"method": "r²SCAN", "program": "dft", "energy_above_hull_meV_per_atom": 29, "magnetic_order": "none"}, "notes_on_the_results": {"notes": ["The free electrons' plasma energy is 2.82 eV (3.4 across c and 0.6 along c). The plasmon is given for light polarised across c, where the crystal conducts best. With the transitions between bands, the lowest plasmon lies at 0.97 eV, where that polarisation's ε₁ rises through zero and ε₂, with the free electrons' part, is 1.3. By axis, the lowest plasmons are: 0.97 eV across c and none under 8 eV (a zero at 0.13 eV is too damped) along c.", "Up to 8 eV, the mean ε₂ of the transitions between bands has local peaks of 10 at 0.6 eV, 14 at 2.1 eV and 10 at 5.2 eV. For light polarised across c, the ε₂ of the transitions between bands first reaches 1 at 0.42 eV. It stays under 1 from the plasmon up to 1.27 eV, which is a clear window of 0.30 eV.", "At 633 nm, depending on the polarisation, it reflects 40% across c and 46% along c, a contrast of 6 points.", "Between 0.5 and 5 eV, a small sphere of it in water absorbs with its most prominent peak at 0.90 eV, where its cross-section for each volume is 35 μm² per μm³ and ε is −3.1 + 1.7i for the polarisation that absorbs most. The sphere's plasmon needs ε₁ near −3.5 and a small ε₂.", "From 0.3 eV, the lowest energy that is looked at, to 0.93 eV the crystal is hyperbolic: ε₁ is negative for one polarisation and positive for another, and in both larger in size than ε₂. The loss matters least at 0.39 eV, where ε is −55 + 19i across c and 15 + 0.80i along c. Its upper end is set by the negative ε₁, and just beyond it ε is −1.3 + 1.4i across c."]}, "run_times": {"this_property": ["r²SCAN single point with independent-particle optics (8 atoms, 588 k-points, 104 bands, k·p interpolation between the k-points): 79 s on 4 vCPUs (AMD EPYC)."]}}